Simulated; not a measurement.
{"formula": "Ag2FeCrO4", "space_group": "P-3m1", "property": "effective masses", "method": {"name": "r²SCAN+U without spin–orbit coupling or phonons, as the bare bands' conductivity masses, averaged over each edge's carriers at 300 K", "program": "The DFT code and BoltzTraP2 26.3.1", "known_error": "We have no test on magnets, whose masses depend strongly on the functional and the U."}, "notes": ["A carrier's mass is the harmonic mean over directions.", "The distance to the next band is the least at one k-point, among the states within 0.1 eV of the edge.", "The masses are averaged over magnetic domains.", "A density-of-states mass is that of one band with both spins which would hold as many carriers.", "The moments are held in their order, which a real crystal may have lost at 300 K. Another order, even of nearly the same energy, can halve or double a heavy mass.", "The magnetic cell is 4 times as large as the crystal's primitive cell. That folds the bands, so the next band can be the same one, brought from another wavevector.", "These masses can depend strongly on the U, and with the same U two codes differed by a quarter in one of our tests. Real carriers in such a crystal may hop as small polarons, which are left out.", "The remaining notes are on the crystal's structure and ground state.", "In our tests on oxides, the gap in r²SCAN with a U missed measured ones by 0.5 eV on average, and was about as often too wide as too narrow.", "r²SCAN+U can choose the wrong magnetic order, or give one to a crystal that really has none."], "caution": "Some of these results are doubtful; see the notes after them.", "structure": {"cell": {"a": 3.021, "c": 12.394}, "sites": [["Ag", "2d", "1/3", "2/3", 0.2517], ["Fe", "1a", 0, 0, 0], ["Cr", "1b", 0, 0, 0.5], ["O", "2d", "1/3", "2/3", 0.0831], ["O", "2d", "1/3", "2/3", 0.4207]], "relaxed_in": "r²SCAN+U (U = 2.5 eV on Fe and 1 eV on Cr)", "starting_structure": "a calculated one from the Open Quantum Materials Database"}, "values": {"electron_mass_mₑ": 0.88, "electron_masses_by_direction_mₑ": {"in the ab plane": 2.5, "along c": 0.38}, "electron_density_of_states_mass_mₑ": 0.75, "effective_density_of_conduction_states_at_300_K_per_cm3": 1.6e+19, "distance_to_the_next_conduction_band_of_its_spin_eV": 0.25, "distance_to_the_conduction_bottom_of_the_other_spin_eV": 0.19, "hole_mass_mₑ": 2.6, "hole_masses_by_direction_mₑ": {"in the ab plane": 3.1, "along c": 2.0}, "hole_density_of_states_mass_mₑ": 2.0, "effective_density_of_valence_states_at_300_K_per_cm3": 7.4e+19, "distance_to_the_next_valence_band_of_its_spin_eV": 0.01, "distance_to_the_valence_top_of_the_other_spin_eV": 0.28}, "ground_state": {"method": "r²SCAN+U", "program": "dft", "energy_above_hull_meV_per_atom": 2, "magnetic_order": "ferrimagnetic", "kind_of_order_is_decided_in_this_method": false}, "notes_on_the_results": {"notes": ["The gap of these bands, 1.47 eV, is well under HSE06's, 2.47, but HSE06 can overstate the gaps of such compounds, so either may be the nearer.", "The remaining notes are on the crystal's structure and ground state.", "The magnetic order is undecided, since the lowest states are too close to rank with confidence.", "The gap depends on the order: in r²SCAN+U and on the same k-points, another state, with a net moment of 2.0 μB per formula unit, has a gap that is 0.09 eV wider."]}, "run_times": {"this_property": ["r²SCAN+U single point with band energies, 11 runs (32 atoms, 144 k-points, spin-polarised): from 65 s (bands at 45 k-points) to 3.7 min (bands at 142 k-points) on 16 vCPUs, summing to 22 min.", "BoltzTraP2, band interpolation and Boltzmann transport (32 atoms, 18 bands, 808 irreducible k-points): 20 s on 4 vCPUs (AMD EPYC).", "Together these used 6.0 vCPU-hours."]}}